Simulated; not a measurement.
{"formula": "Sr4AuN", "space_group": "I4_1/a", "property": "orbital make-up of the electronic states", "method": {"name": "r²SCAN, with Löwdin's projections of the states", "program": "our DFT code", "known_error": "In our tests on 61 crystals, our DFT code and VASP agreed within 0.05 eV on a centre and 1 point on a share nine times in ten, but another choice of orbitals often changes a share by 10 to 60% of itself, and typically moves a centre by 0.1 eV, or by 0.3 for an early metal's d and 0.7 for a metal's p."}, "notes": ["Our DFT code projects the states on free atoms' orbitals, made orthogonal by Löwdin's method, and our own script averages over energy, so counts and shares are approximate.", "A shell's centre is the mean energy of the middle 80% of its filled states, over all its element's atoms, and its marks are the means around their 10% and 90% points. Its count includes its share of the bonds, so a formally empty shell has one too.", "What a shell has below the lowest energy that is counted, as in the 2s bands of N, O and F, is left out, so its count can be short.", "Energies are from the Fermi level, and states are counted down to −12 eV. A shell may have gaps between its marks, so its centre is a mean and needn't be a level. Weight in a distant band can pull a mark far out, and the centre too.", "Densities of states are of both spins, and are converged to about 5%, except beside narrow peaks and in dips. Those at the Fermi level are averaged over about 0.1 eV, so beside a steep edge they take in its tail.", "The rest of the states lies in shells that aren't named, such as most elements' outer s, or in no orbital, as between the atoms. Most metals' empty p shells aren't projected on, so their neighbours' counts and shares take in part of that weight.", "The empty d shell of Sr is projected on for the shares, and not for the counts.", "The d shell of Sr is wide enough to take in part of the neighbours' states, so its weight at the Fermi level can be too high.", "These states are calculated without spin–orbit coupling, which would split Au 5d."], "values": {"filled_shells": {"Au 5d": {"electrons_per_atom": 9.9, "centre_eV": -4.56, "lower_mark_eV": -4.6, "upper_mark_eV": -4.5}, "N 2p": {"electrons_per_atom": 4.8, "centre_eV": -2.27, "lower_mark_eV": -2.5, "upper_mark_eV": -1.5}}, "states_at_the_fermi_level_per_eV_per_atom": 0.38, "mean_states_per_eV_per_atom_in_ranges_from_the_fermi_level": {"−1.5 to 0 eV": 0.42, "−0.3 to 0 eV": 0.39, "0 to 0.3 eV": 0.6, "0 to 1.5 eV": 0.65}, "shares_at_the_fermi_level_percent": {"Sr 4d": 61, "N 2p": 7, "Au 5d": 1, "the rest": 31}, "states_at_the_fermi_level_per_eV_per_atom_of_its_element": {"Sr 4d": 0.35, "Au 5d": 0.026, "N 2p": 0.16}}, "structure": {"origin_choice": 2, "cell": {"a": 7.193, "c": 15.477}, "sites": [["Sr", "16f", 0.1562, 0.0038, 0.7036], ["Au", "4a", 0, 0.25, 0.125], ["N", "4b", 0, 0.25, 0.625]], "relaxed_in": "r²SCAN", "starting_structure": "a calculated one from the Alexandria database"}, "ground_state": {"method": "r²SCAN", "program": "our DFT code", "energy_above_hull_meV_per_atom": 102, "magnetic_order": "none"}, "notes_on_the_results": {"notes": ["Within 1.5 eV of the Fermi level the density of states, per eV and atom and averaged over about 0.1 eV, is highest (0.93) at +0.75 eV. Within 1.5 eV of the Fermi level it is lowest (0.21) at −1.15 eV."]}, "run_times": {"this_property": ["Our DFT code, r²SCAN single point with density of states, 2 runs (12 atoms, 6×6×6 k-mesh, 10×10×10 k-mesh for the density of states): 28 to 65 s each on 16 vCPUs.", "Of these, the runs added for the analysis of the shells (methods run: r²SCAN) used 7.5 vCPU-minutes.", "Of these, the runs added for the analysis of the Fermi level (methods run: r²SCAN) used 17 vCPU-minutes.", "A calculation may also rest on runs that weren't added for it."]}}